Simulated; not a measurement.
{"formula": "Fe4CoRh", "space_group": "C2/m", "property": "orbital make-up of the electronic states", "method": {"name": "r²SCAN, with Löwdin's projections of the states", "program": "our DFT code", "known_error": "In our tests on 61 crystals, our DFT code and VASP agreed within 0.05 eV on a centre and 1 point on a share nine times in ten, but another choice of orbitals often changes a share by 10 to 60% of itself, and typically moves a centre by 0.1 eV, or by 0.3 for an early metal's d and 0.7 for a metal's p."}, "notes": ["Our DFT code projects the states on free atoms' orbitals, made orthogonal by Löwdin's method, and our own script averages over energy, so counts and shares are approximate.", "A shell's centre is the mean energy of the middle 80% of its filled states, over all its element's atoms, and its marks are the means around their 10% and 90% points. Its count includes its share of the bonds, so a formally empty shell has one too.", "Energies are from the Fermi level, and states are counted down to −12 eV. A shell may have gaps between its marks, so its centre is a mean and needn't be a level. Weight in a distant band can pull a mark far out, and the centre too.", "Densities of states are of both spins, and are converged to about 5%, except beside narrow peaks and in dips. Those at the Fermi level are averaged over about 0.1 eV, so beside a steep edge they take in its tail.", "The rest of the states lies in shells that aren't named, such as most elements' outer s, or in no orbital, as between the atoms. Most metals' empty p shells aren't projected on, so their neighbours' counts and shares take in part of that weight.", "The remaining notes are on the crystal's structure and ground state.", "r²SCAN puts the magnetic metals Cr, Fe and Co too low in energy beside many of their compounds, so one that has been made can seem unstable, most of all where that element is among its competing phases.", "r²SCAN can give a metal moments that are too large, or that the real one lacks, and can choose the wrong order."], "caution": "The crystal's structure or ground state is in some doubt; see the notes after the results.", "structure": {"cell": {"a": 9.27, "b": 2.886, "c": 5.766, "beta": 107.99}, "sites": [["Fe", "4i", 0.3317, 0, 0.6748], ["Fe", "4i", 0.3343, 0, 0.1585], ["Co", "2a", 0, 0, 0], ["Rh", "2c", 0, 0, 0.5]], "relaxed_in": "r²SCAN", "starting_structure": "a calculated one from the Alexandria database"}, "values": {"filled_shells": {"Fe 3d": {"electrons_per_atom": 6.6, "centre_eV": -3.11, "lower_mark_eV": -5.2, "upper_mark_eV": -1.2}, "Co 3d": {"electrons_per_atom": 7.8, "centre_eV": -2.79, "lower_mark_eV": -4.9, "upper_mark_eV": -1.4}, "Rh 4d": {"electrons_per_atom": 8.4, "centre_eV": -3.3, "lower_mark_eV": -5.4, "upper_mark_eV": -1.3}}, "states_at_the_fermi_level_per_eV_per_atom": 0.45, "mean_states_per_eV_per_atom_in_ranges_from_the_fermi_level": {"−1.5 to 0 eV": 0.77, "−0.3 to 0 eV": 0.32, "0 to 0.3 eV": 0.52, "0 to 1.5 eV": 0.84}, "shares_at_the_fermi_level_percent": {"Fe 3d": 67, "Rh 4d": 9, "Co 3d": 7, "the rest": 18}, "states_at_the_fermi_level_per_eV_per_atom_of_its_element": {"Fe 3d": 0.46, "Co 3d": 0.18, "Rh 4d": 0.24}}, "ground_state": {"method": "r²SCAN", "program": "our DFT code", "energy_above_hull_meV_per_atom": 18, "magnetic_order": "ferromagnetic"}, "notes_on_the_results": {"notes": ["Within 1.5 eV of the Fermi level the density of states, per eV and atom and averaged over about 0.1 eV, is highest (1.62) at the lower end of that range. Within 1.5 eV of the Fermi level it is lowest (0.28) at −0.25 eV.", "The remaining notes are on the crystal's structure and ground state.", "The ground state leaves out spin–orbit coupling, which is strong on Rh, and can change or remove the moments, and with them the order and any gap."]}, "run_times": {"this_property": ["Our DFT code, r²SCAN single point with density of states (6 atoms, 1,183 k-points, 6,912-point k-mesh for the density of states, spin-polarised): 92 s on 16 vCPUs (AMD EPYC)."]}}